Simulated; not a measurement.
{"formula": "EuGa2Sb2O7", "space_group": "R32", "property": "effective masses", "method": {"name": "r²SCAN without spin–orbit coupling or phonons, as the bare bands' conductivity masses, averaged over each edge's carriers at 300 K", "program": "The DFT code and BoltzTraP2 26.3.1", "known_error": "Our tests don't cover masses that fail their checks, or that are from a gap under 0.1 eV."}, "notes": ["Carrier masses, by BoltzTraP2 on the DFT code's bands in r²SCAN without spin–orbit coupling, whose gap is 0.07 eV. They are averaged over the carriers in all of a band edge's valleys at 300 K, with one relaxation time. Below, k is in the reciprocal axes of the conventional cell. The figures in these notes are only a guide, and aren't given as values.", "Values are capped at 50 mₑ. A heavier mass is only rough, and the interpolation's noise can make it far too light.", "r²SCAN puts europium's filled 4f states too high, so the holes here may be theirs where a real crystal's aren't.", "The remaining notes are on the crystal's structure and ground state.", "r²SCAN can make the volume of a compound of divalent Eu 5% too small.", "r²SCAN puts europium's filled 4f states too high, so the real gap may be much wider than r²SCAN's.", "r²SCAN can choose the wrong magnetic order, or give one to a crystal that really has none."], "caution": "Some of these results are doubtful; see the notes after them.", "values": {"electron_mass_mₑ": null, "hole_mass_mₑ": null}, "structure": {"cell": {"a": 5.402, "c": 23.702}, "sites": [["Eu", "3a", 0, 0, 0], ["Ga", "6c", 0, 0, 0.4242], ["Sb", "6c", 0, 0, 0.2227], ["O", "3b", 0, 0, 0.5], ["O", "18f", 0.0108, 0.3797, 0.9348]], "relaxed_in": "r²SCAN", "starting_structure": "a calculated one from the Alexandria database"}, "ground_state": {"method": "r²SCAN", "program": "dft", "energy_above_hull_meV_per_atom": 77, "magnetic_order": "ferromagnetic", "kind_of_order_is_decided_in_this_method": false}, "notes_on_the_results": {"notes": ["Electrons, whose edge lies at a point near k = (0.34, 0.34, 0): 0.71 mₑ in the ab plane and 88 along c, with a harmonic mean of 1.06. Their density-of-states mass, that of one band with both spins which would hold as many carriers as all their valleys do, is 2.95 mₑ. At the edge's own wavevector, the next band of its spin lies 1.50 eV higher. Among the states within 0.1 eV of the edge, that vertical distance falls to about 1.11 eV. The other spin's edge lies about 0.03 eV higher.", "Holes, whose edge lies at Γ: 240 mₑ in the ab plane and 1300 along c, with a harmonic mean of 330. Their density-of-states mass, that of one band with both spins which would hold as many carriers as all their valleys do, is 52 mₑ. Two bands of one spin meet at the edge, to within 5 meV. The other spin's edge lies about 3.51 eV lower.", "With a gap under 0.1 eV the masses are unsure, since a slight error in the levels could close it, or change a light mass greatly.", "The remaining notes are on the crystal's structure and ground state.", "Going by its formulas, the lowest mixture of competing phases holds more trivalent Eu than the crystal does. r²SCAN binds that ion too weakly, and so puts the crystal too low against that mixture.", "The magnetic order is undecided, since the lowest states are too close to rank with confidence."]}, "run_times": {"this_property": ["r²SCAN single point with band energies, 5 runs (12 atoms, 196 k-points, spin-polarised): from 20 s (bands at 35 k-points) to 96 s (bands at 320 k-points) on 16 vCPUs (Intel Xeon), summing to 4.8 min.", "r²SCAN single point with band energies (12 atoms, 196 k-points, bands at 2 k-points, spin-polarised): 63 s on 4 vCPUs (Intel Xeon).", "BoltzTraP2, band interpolation and Boltzmann transport (12 atoms, 9 bands, 388 irreducible k-points): 6 s on 4 vCPUs (Intel Xeon).", "Together these used 81 vCPU-minutes."]}}